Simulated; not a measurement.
{"formula": "Mg0.875Cr0.125O", "space_group": "Fm-3m", "property": "random alloy", "of": {"alloy": "Mg1-xCrxO", "x": 0.125}, "method": {"name": "r²SCAN on a special quasirandom cell of 64 atoms, at 0 K and without the entropy of mixing; the gap is HSE06's without spin–orbit coupling, from that cell's highest filled level to its lowest empty one", "program": "The DFT code, and icet 4.0 for the arrangement", "known_error": "In our tests on 44 magnetic insulators of 3d metals, HSE06 missed the measured gap, mostly an edge of absorption, by 0.7 eV on average, and was usually too wide."}, "notes": ["The gap is that of one small arrangement, whose outermost levels may lie on a few atoms, so it can differ in a larger cell.", "The cell's spins were started in the antiferromagnetic order that was found for CrO. No other start was tried, so a lower state may exist, and a real alloy's spins may be disordered. The mixing energy is taken from each end member's own lowest state, which for MgO has no moments.", "Without a U, r²SCAN's gap in a compound with moments on an open d shell can be several times too narrow, or missing.", "HSE06 can hold up the moments of an open d shell, and open a false gap in a compound that is really a metal, or make a real gap far too wide.", "r²SCAN can choose the wrong magnetic order for an end member, or give one to a crystal that really has none.", "The cell holds only 4 Cr atoms, so it is a rough stand-in for a random alloy.", "The distances are means over each shared site's 6 nearest atoms.", "The formation energy is relative to hcp Mg, antiferromagnetic bcc Cr and O₂ molecules."], "caution": "Some of these results are doubtful; see the notes after them.", "structure": {"cell": {"a": 4.235}, "sites": [[{"Mg": 0.875, "Cr": 0.125}, "4a", 0, 0, 0], ["O", "4b", 0.5, 0.5, 0.5]], "relaxed_in": "r²SCAN", "starting_structure": "one between the relaxed MgO and CrO, both begun in the structure of MgO, which is a measured one from the Crystallography Open Database"}, "values": {"band_gap_eV": 2.91, "mixing_energy_meV_per_atom": 20.5, "interaction_parameter_eV_per_shared_site": 0.374, "formation_energy_eV_per_atom": -2.787, "net_spin_moment_μB_per_atom": 0.0, "mean_sizes_of_spin_moments_in_atomic_spheres_μB": {"Cr": 3.1}, "density_g_per_cm3": 3.83, "volume_Å3_per_atom": 9.48, "volume_above_vegards_law_percent": 1.0, "mean_nearest_neighbour_distances_Å": {"Mg–O": 2.11, "Cr–O": 2.16}}, "ground_state": {"method": "r²SCAN", "program": "dft", "energy_above_hull_meV_per_atom": 75}, "notes_on_the_results": {"notes": ["By a learned potential, CrO would distort in this structure and gain 130 meV per atom. Its energy and volume leave that out, while the alloy's cell was free to distort, so the mixing energy may be too low, and the departure from Vegard's law may be the distortion's.", "Among measured and predicted phases the hull is of MgO (Fm-3m), MgCr2O4 (Fd-3m) and Cr, and lies 55 meV per atom below the end members in this structure, from which the mixing energy is taken.", "The search for the arrangement kept half of the Cr atoms on the sites of each direction of spin, as a random alloy has them on average.", "The structure is the supercell's average, in MgO's symmetry, and the atoms lie up to 0.14 Å from its sites. A learned potential took the relaxation's first steps, and DFT finished it."]}, "run_times": {"this_property": ["r²SCAN single point, 2 runs (2 atoms): 5 s (8×8×8 k-mesh, spin-polarised) and 6 s (2,000 k-points) on 4 vCPUs (Intel Xeon).", "r²SCAN single point (64 atoms, 180 k-points, spin-polarised): 6.1 min on 16 vCPUs (Intel Xeon).", "r²SCAN relaxation (2 atoms, 8×8×8 k-mesh, 4 steps): 5 s on 4 vCPUs (Intel Xeon).", "r²SCAN relaxation (64 atoms, 72 k-points, spin-polarised, 5 steps): 7.9 min on 16 vCPUs (Intel Xeon).", "r²SCAN single point with band energies, 2 runs (2 atoms, 8×8×8 k-mesh): 3 s (bands at 2 k-points) and 6 s (bands at 108 k-points) on 4 vCPUs (Intel Xeon).", "r²SCAN single point with band energies, 2 runs (64 atoms, 180 k-points, spin-polarised): 9.3 min (bands at 67 k-points) and 26 min (bands at 147 k-points) on 16 vCPUs (Intel Xeon).", "The learned potential PET-OMat, first guess at the structure, which DFT may not use (2 atoms): 8 s on 4 vCPUs (AMD EPYC).", "r²SCAN single point, 10 runs (spin-polarised): from 4 s (2 atoms, 432 k-points) to 9 s (4 atoms, 512 k-points, light settings) on 4 vCPUs (Intel Xeon), summing to 59 s.", "r²SCAN relaxation, 4 runs (spin-polarised): from 8 s (2 atoms, 12×12×12 k-mesh, 7 steps) to 15 s (2 atoms, 22×22×22 k-mesh, 5 steps) on 4 vCPUs (Intel Xeon), summing to 49 s.", "r²SCAN relaxation (4 atoms, 4,950 k-points, spin-polarised, 5 steps): 10 s on 16 vCPUs (Intel Xeon).", "r²SCAN single point with band energies (4 atoms, 4,950 k-points, bands at 442 k-points, spin-polarised): 4 s on 16 vCPUs (AMD EPYC).", "The learned potential PET-OMat, relaxations of the shaken end members, with the choice of their supercell (64 atoms): 79 s on 4 vCPUs (AMD EPYC).", "icet and the learned potential PET-OMat, search for a special quasirandom structure, and its relaxation to start DFT from, 2 runs (64 atoms): 45 to 48 s each on 4 vCPUs (AMD EPYC).", "HSE06 single point with band energies (64 atoms, 12 k-points, bands at 3 k-points, spin-polarised): 3.9 min on 32 vCPUs (Intel Xeon).", "Together these used 16 vCPU-hours.", "Its runs, timed or not, include those on its pure end members."]}}